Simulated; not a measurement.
{"formula": "CaAuBi", "space_group": "P6_3mc", "property": "Mössbauer parameters", "of": {"nucleus": "197Au"}, "method": {"name": "r²SCAN+rVV10", "program": "dft", "known_error": "Those of linear gold(I) were 11 to 38% too small, and those of square-planar gold(III) up to 1.9 mm/s off, most of all where the measured one is near zero."}, "notes": ["Spin–orbit coupling is left out, which can move the gradients at and beside Au and Bi. In our tests it moved some heavy elements' by next to nothing, and Bi's in Bi₂Se₃ by over half.", "The remaining notes are on the crystal's structure and ground state.", "A real form can lie above another if it is made at high pressure or temperature. DFT can also misrank two forms, as r²SCAN puts rutile above anatase, and hcp Co above bcc."], "values": {"sites": {"Au": {"isomer_shift_mm_per_s": null, "quadrupole_splitting_mm_per_s": 0.57, "Vzz_1e21_V_per_m2": 5.41, "asymmetry": 0, "Vzz_axis": "along c (towards a neighbouring Bi)"}}}, "structure": {"cell": {"a": 4.783, "c": 7.773}, "sites": [["Ca", "2a", 0, 0, 0], ["Au", "2b", "1/3", "2/3", 0.1755], ["Bi", "2b", "1/3", "2/3", 0.7786]], "relaxed_in": "r²SCAN+rVV10", "starting_structure": "a calculated one from the Materials Project"}, "ground_state": {"method": "r²SCAN+rVV10", "program": "dft", "energy_above_hull_meV_per_atom": 38, "magnetic_order": "none"}, "notes_on_the_results": {"notes": ["The parameters are for atoms at rest. Velocities are for the γ ray of 77.3 keV. The splitting has the sign of eQVzz, for the ground level's tabulated quadrupole moment Q of +547 mb (Stone, IAEA, INDC(NDS)-0833, 2021).", "At Au the isomer shift comes out as +2.37 mm/s.", "By Löwdin's projections in the DFT code, Au's d orbitals hold 9.71 electrons, and dxy + dx²−y² − (dxz + dyz)/2 − dz² is −0.05, with z along the axis of Vzz. These counts move charge from anions to cations, so they compare only between sites with like neighbours, and to about 0.03 electron. A positive imbalance makes Vzz more positive, but uneven p orbitals, which aren't counted, often outweigh it.", "The isomer shift is against a source in Pt, from the density at the nucleus by a straight line that is fitted to the measured shifts of 12 sites. It misses those by nearly a fifth of their range, so the shift isn't given as a value.", "The remaining notes are on the crystal's structure and ground state.", "The crystal lies 38 meV per atom above another structure of this formula, a measured one (COD 1510599) in space group F-43m."]}, "run_times": {"this_property": ["r²SCAN+rVV10 single point with electric field gradients (6 atoms, 3,179 k-points): 56 s on 4 vCPUs (Intel Xeon).", "r²SCAN+rVV10 single point with electric field gradients on a coarser k-mesh as a check (6 atoms, 1,352 k-points): 29 s on 4 vCPUs (Intel Xeon).", "r²SCAN+rVV10 single point (6 atoms, 847 k-points): 22 s on 4 vCPUs (AMD EPYC).", "Together these used 7.1 vCPU-minutes."]}}